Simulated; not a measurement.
{"formula": "C4H16B2N2", "space_group": "P-1", "property": "electric field gradients and quadrupole couplings", "method": {"name": "r²SCAN+rVV10", "program": "dft", "known_error": "In our tests on 74 crystals, 83 quadrupole couplings of various elements lay typically 10% from the measured ones, and within 25% four times in five, though small ones can be far off."}, "notes": ["The gradients are for atoms at rest. Vzz is the tensor's principal value of largest size. A coupling is the size of eQVzz/h, for the isotope's tabulated quadrupole moment Q (Stone, IAEA, INDC(NDS)-0833, 2021). A site's number counts its element's sites in the structure's order.", "Our tests had no ²H, and no ¹⁴N in a molecule. Where water or a CH₃, NH₃ or NH₄ group turns, a measured coupling is an average, and can be far smaller.", "The remaining notes are on the crystal's structure and ground state.", "In a crystal of molecules, the gap in r²SCAN+rVV10 was typically 35 to 45% narrower than by G₀W₀ in our tests."], "structure": {"cell": {"a": 5.623, "b": 5.838, "c": 6.137, "alpha": 80.11, "beta": 81.91, "gamma": 66.43}, "sites": [["C", "2i", 0.1759, 0.1672, 0.1723], ["C", "2i", 0.2856, 0.6707, 0.7304], ["H", "2i", 0.1637, 0.7107, 0.316], ["H", "2i", 0.1425, 0.1387, 0.0095], ["H", "2i", 0.2261, 0.1517, 0.6002], ["H", "2i", 0.1776, 0.3552, 0.1622], ["H", "2i", 0.2905, 0.4804, 0.738], ["H", "2i", 0.3171, 0.6991, 0.894], ["H", "2i", 0.3635, 0.0276, 0.2214], ["H", "2i", 0.44, 0.6922, 0.6111], ["B", "2i", 0.0192, 0.1381, 0.5889], ["N", "2i", 0.0318, 0.8572, 0.662]], "relaxed_in": "r²SCAN+rVV10", "starting_structure": "a measured one from the Crystallography Open Database"}, "values": {"sites": {"C1": {"Vzz_1e21_V_per_m2": 2.88, "asymmetry": 0.04}, "C2": {"Vzz_1e21_V_per_m2": 2.89, "asymmetry": 0.11}, "H1": {"Vzz_1e21_V_per_m2": 1.85, "asymmetry": 0.04, "isotope": "2H", "quadrupole_coupling_size_MHz": 0.128, "highest_NQR_line_MHz": 0.097}, "H2": {"Vzz_1e21_V_per_m2": 2.7, "asymmetry": 0.07, "isotope": "2H", "quadrupole_coupling_size_MHz": 0.187, "highest_NQR_line_MHz": 0.143}, "H3": {"Vzz_1e21_V_per_m2": 1.84, "asymmetry": 0.05, "isotope": "2H", "quadrupole_coupling_size_MHz": 0.127, "highest_NQR_line_MHz": 0.097}, "H4": {"Vzz_1e21_V_per_m2": 2.71, "asymmetry": 0.07, "isotope": "2H", "quadrupole_coupling_size_MHz": 0.187, "highest_NQR_line_MHz": 0.144}, "H5": {"Vzz_1e21_V_per_m2": 2.71, "asymmetry": 0.06, "isotope": "2H", "quadrupole_coupling_size_MHz": 0.187, "highest_NQR_line_MHz": 0.143}, "H6": {"Vzz_1e21_V_per_m2": 2.71, "asymmetry": 0.07, "isotope": "2H", "quadrupole_coupling_size_MHz": 0.187, "highest_NQR_line_MHz": 0.144}, "H7": {"Vzz_1e21_V_per_m2": 2.77, "asymmetry": 0.07, "isotope": "2H", "quadrupole_coupling_size_MHz": 0.192, "highest_NQR_line_MHz": 0.147}, "H8": {"Vzz_1e21_V_per_m2": 2.78, "asymmetry": 0.07, "isotope": "2H", "quadrupole_coupling_size_MHz": 0.192, "highest_NQR_line_MHz": 0.148}, "B": {"Vzz_1e21_V_per_m2": -1.72, "asymmetry": 0.55, "Vzz_axis": "at 33° to the line to its nearest atom, an H", "isotope": "11B", "quadrupole_coupling_size_MHz": 1.69, "highest_NQR_line_MHz": 0.885}, "N": {"Vzz_1e21_V_per_m2": -6.01, "asymmetry": 0.62, "isotope": "14N", "quadrupole_coupling_size_MHz": 2.97, "highest_NQR_line_MHz": 2.69}}}, "ground_state": {"method": "r²SCAN+rVV10", "program": "dft", "energy_above_hull_meV_per_atom": 228, "magnetic_order": "none"}, "notes_on_the_results": {"notes": ["By Löwdin's projections, B's p orbital along the axis of Vzz holds 1.01 electrons, and the two across it 0.63 each on average. These counts move charge from anions to cations, so they compare only between sites with like neighbours, and to about 0.03 electron. In our tests such counts followed large changes of a gradient, but not always those of about 10%.", "The remaining notes are on the crystal's structure and ground state.", "Its volume ends 8% smaller than in the measured structure from which it began. The calculation leaves out thermal and zero-point expansion."]}, "run_times": {"this_property": ["r²SCAN+rVV10 single point with electric field gradients (24 atoms, 216 k-points): 5 s on 16 vCPUs (AMD EPYC).", "r²SCAN+rVV10 single point (24 atoms, 216 k-points): 8 s on 16 vCPUs (AMD EPYC).", "Together these used 3.5 vCPU-minutes."]}}